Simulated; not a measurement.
{"formula": "Rb2Hg2SnTe4", "space_group": "C2/m", "property": "point defect", "of": {"defect": "Ba on Rb's site"}, "method": {"name": "r²SCAN+rVV10 supercell at one k-point, searched from several starting structures in PBEsol, corrected for its size, and set against HSE06's band edges", "program": "VASP 6.6.1, with our DFT code for the band edges and the permittivity, and pydefect 0.10.1 for the correction"}, "notes": ["Charges from +1 to −1 were calculated, in a supercell of 54 atoms whose images lie 12.1 Å apart. There, at one mean-value k-point, away from Γ, VASP relaxed ten defect structures with PBEsol, and then, with r²SCAN+rVV10, the best at each charge that the defect held. A relaxation stops, often at its first step in the second functional, once it is predicted to gain under 4 meV more in the first or 8 meV in the second, and that gain is counted. One that runs out of steps may have up to 50 meV left. The size correction (after Kumagai and Oba) uses a static permittivity of 11 to 76 by axis.", "Only the nearest neighbours are listed, so longer bonds may be left out."], "caution": "Some of these results are doubtful; see the notes after them.", "values": {"host_band_gap_eV": 0.75, "stable_charges": [1, 0], "transition_levels": [{"charges": "+1/0", "above_valence_band_eV": 0.74, "below_conduction_band_eV": 0.0, "kind": "shallow donor"}], "formation_energy_with_fermi_level_at_valence_band_top_eV": {"+1": 0.07, "0": 0.81}, "formation_energy_with_fermi_level_in_mid_gap_eV": 0.44, "growth_for_these_energies": {"favours_the_defect": "most", "chemical_potentials_from_elements_at_0_K_eV": {"Ba": -3.88, "Rb": -2.02}, "in_equilibrium_with": ["the phases into which the crystal would decompose, in its place", "solid Rb₂HgSnTe₄ from the Materials Project", "solid BaTe from the Materials Project", "solid SnTe from the Materials Project", "solid BaHgTe₂ (structure by analogy)"]}}, "structure": {"cell": {"a": 17.044, "b": 4.646, "c": 8.559, "beta": 109.46}, "sites": [["Rb", "4i", 0.1297, 0, 0.5712], ["Hg", "4i", 0.334, 0, 0.0225], ["Sn", "2a", 0, 0, 0], ["Te", "4i", 0.2006, 0, 0.1894], ["Te", "4i", 0.4922, 0, 0.2533]], "relaxed_in": "r²SCAN+rVV10", "starting_structure": "a calculated one from the Alexandria database"}, "ground_state": {"method": "r²SCAN+rVV10", "program": "our DFT code", "energy_above_hull_meV_per_atom": 28, "magnetic_order": "none"}, "notes_on_the_results": {"notes": ["Aligned by the mean electrostatic potential, HSE06's valence-band top lies 0.16 eV below r²SCAN+rVV10's, and its conduction-band bottom 0.25 eV above r²SCAN+rVV10's, whose gap is 0.34 eV with the supercell's settings. These values leave out spin–orbit coupling, which hardly changes the ground state's gap. Unless it is said below, a deep level stays put while those edges move, so its depth changes by that edge's shift.", "The level (+1/0) is shallow: no deeper state of its electron was found by a search that began in PBEsol, and a hydrogen-like model with a calculated band mass of 0.34 free-electron masses binds it by under 0.01 eV.", "At a charge of +1, it has 7 Te at 3.57 to 3.82 Å, 3 Hg at 4.01 to 4.32 Å and 1 Rb at 4.25 Å, where Rb had 7 Te at 3.74 to 3.84 Å, 3 Hg at 4.05 to 4.25 Å and 1 Rb at 4.18 Å.", "These energies put the crystal 28 meV per atom above its competing phases of other formulas, which is within the functional's error, so it is taken as level with them, which narrows the chemical potentials' range or fixes them.", "At a charge of −1 the extra electrons spread widely from each of the search's usual starting structures that settled in PBEsol, whose conduction band lies too low. So four distorted starting structures were relaxed again at a k-point where that band lies 0.69 eV higher. None gave a settled structure with those electrons localised in the gap. A DX centre isn't ruled out.", "The remaining notes are on the crystal's structure and ground state.", "In r²SCAN+rVV10, a gap as narrow as this crystal's is often half the real one, or less."], "on_the_method": {"known_error": "Twenty donors' levels were 0.15 eV from measured ones on average, but the seven deeper than 0.1 eV were 0.4 off and the worst 1.4; formation energies were 0.5 eV off for Schottky and Frenkel pairs, nearly all in halides, and a like calculation of neutral oxygen vacancies was 0.8 eV off."}}, "run_times": {"this_property": ["Our DFT code, r²SCAN single point, 2 runs (9 atoms): 14 s (36 k-points) and 34 s (135 k-points) on 4 vCPUs (Intel Xeon).", "Our DFT code, r²SCAN single point with band energies, 2 runs (9 atoms, 80 k-points): 13 s (bands at 63 k-points) and 17 s (bands at 142 k-points) on 16 vCPUs (Intel Xeon).", "Our DFT code, r²SCAN single point with band energies, 2 runs (9 atoms, 80 k-points): 36 s (bands at 4 k-points) and 46 s (bands at 30 k-points) on 4 vCPUs (Intel Xeon).", "Our DFT code, HSE06 single point with band energies (9 atoms, 72 k-points, bands at 7 k-points): 3.4 min on 32 vCPUs (Intel Xeon).", "Our DFT code, r²SCAN DFPT Γ-point phonons, permittivity and Born charges with their ground state (9 atoms, 80 k-points, 640-point k-mesh for the density and further k-points of its own for the field's response): 5.3 min on 16 vCPUs (Intel Xeon).", "Our DFT code, r²SCAN DFPT Γ-point phonons with their ground state (9 atoms, 288 k-points): 3.2 min on 16 vCPUs (Intel Xeon).", "pydefect, finite-size charge corrections, 9 runs: 2 to 3 s each on 4 vCPUs (AMD EPYC), summing to 19 s.", "Its runs, timed or not, include those on the perfect crystal, and any on an element, but not those behind its hull of competing phases."]}}